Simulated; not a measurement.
{"formula": "La2Zr2O7", "space_group": "Fd-3m", "property": "point defect", "of": {"defect": "interstitial O"}, "method": {"name": "HSE06 supercell at one k-point, with the atoms held where r²SCAN left them after a search in PBEsol, and corrected for its size", "program": "VASP 6.6.1, with our DFT code for the band gap and the permittivities, and pydefect 0.10.1 for the correction", "known_error": "This sort of defect wasn't checked systematically, but donors' levels deeper than 0.1 eV were 0.3 eV from measured ones on average, and anion vacancies' 0.5 eV."}, "notes": ["VASP then ran HSE06 on six of the defect's structures and on the perfect cell, with the atoms held. Those are the states that were stable in r²SCAN or might become so, and the hybrid hasn't tested any other charge. The valence-band top is the perfect cell's highest level, moved by r²SCAN's step from its k-point to the true top, and the gap of 5.6 eV is HSE06's by our DFT code.", "Each charge's spin was chosen in PBEsol, at a k-point that splits degenerate levels, so a higher one may be the true one. Only its likeliest places were calculated, so a lower one may have been missed. Only the nearest neighbours are listed, so longer bonds may be left out.", "The remaining notes are on the crystal's structure and ground state.", "The gap in r²SCAN is typically 20 to 30% too narrow, by our tests."], "caution": "Some of these results are doubtful; see the notes after them.", "values": {"host_band_gap_eV": 5.6, "stable_charges": [0, -2], "transition_levels": [{"charges": "0/-2", "above_valence_band_eV": 1.38, "below_conduction_band_eV": 4.22}]}, "structure": {"origin_choice": 2, "cell": {"a": 10.814}, "sites": [["La", "16c", 0, 0, 0], ["Zr", "16d", 0.5, 0.5, 0.5], ["O", "8a", 0.125, 0.125, 0.125], ["O", "48f", 0.4184, 0.125, 0.125]], "relaxed_in": "r²SCAN", "starting_structure": "a measured one from the Crystallography Open Database"}, "ground_state": {"method": "r²SCAN", "program": "our DFT code", "energy_above_hull_meV_per_atom": 0, "magnetic_order": "none"}, "notes_on_the_results": {"notes": ["Charges from +2 to −2 were calculated, in a supercell of 88 atoms whose images lie 10.8 Å apart. There, at one mean-value k-point, away from Γ, VASP relaxed 18 defect structures with PBEsol, and then, with r²SCAN, the best at each charge that the defect held. A relaxation stops, often at its first step in the second functional, once it is predicted to gain under 4 meV more in the first or 8 meV in the second, and that gain is counted. One that runs out of steps may have up to 50 meV left. The size correction (after Kumagai and Oba) uses a static permittivity of 30.", "A carrier is widely spread in the hybrid. In so small a cell its exchange with itself and the size correction then make its level too deep, so that isn't settled.", "A charge of +1 isn't counted, since its last carriers are probably the band's own, which only so small a cell holds near the defect.", "As the Fermi level rises through the gap, the defect's charge seems to go from +1 to 0, then −2. (+1/0) isn't settled, and came out 0.14 eV above the valence-band top and 5.46 eV below the conduction-band bottom. (0/−2) lies 1.38 eV above the valence-band top and 4.22 eV below the conduction-band bottom. It takes more than one electron at once (negative U), and there the charge −1 lies 0.55 eV higher.", "Counting from the valence-band top, the study from r²SCAN's energies, in the same gap, has (0/−2) at 1.24 eV.", "At a charge of −2, it has 4 Zr at 2.16 Å and 6 O at 2.51 Å. At a charge of 0, it has 1 O at 1.48 Å. At a charge of +1, with one unpaired electron and 55% of the atoms' spin on six O, it has 1 O at 1.48 Å.", "In HSE06 some of the charge is in a band at a charge of +2, so that state is left out.", "At a charge of +1, HSE06 leaves a force of 1.0 eV/Å, net of any in the perfect cell, on an atom, so that state might gain up to some tenths of an eV by relaxing. At a charge of +1 a carrier has a wide orbital, which in so small a cell gains up to 0.10 eV too much by exchange with itself, so it may be bound that much less.", "HSE06 often makes so wide a gap too narrow, by a few tenths of an eV or, in the widest, by over 2 eV, so levels may lie further from one edge or both than is given, and one just inside the true gap may be missed.", "The remaining notes are on the crystal's structure and ground state.", "Learned potentials relaxed some other structures of this formula and put them higher, and DFT didn't calculate them, so one may still be lower."]}, "run_times": {"this_property": ["Our DFT code, r²SCAN single point (22 atoms, 3×3×3 k-mesh): 5 s on 4 vCPUs (AMD EPYC).", "Our DFT code, HSE06 single point (22 atoms, 16 k-points): 23 s on 16 vCPUs (AMD EPYC).", "Our DFT code, r²SCAN single point with band energies (22 atoms, 4×4×4 k-mesh, bands at 4 k-points): 12 s on 4 vCPUs (AMD EPYC).", "Our DFT code, r²SCAN DFPT Γ-point phonons, permittivity and Born charges with their ground state (22 atoms, 3×3×3 k-mesh, further k-points of its own for the field's response): 35 s on 16 vCPUs (AMD EPYC).", "pydefect, finite-size charge corrections, 29 runs: 2 to 7 s each on 4 vCPUs, summing to 92 s.", "Its runs, timed or not, include those on the perfect crystal, and the semilocal search for the defect's structures."]}}